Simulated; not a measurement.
{"formula": "LaRh(BO3)2", "space_group": "R-3", "property": "orbital make-up of the electronic states", "method": {"name": "r²SCAN, with Löwdin's projections of the states", "program": "our DFT code", "known_error": "In our tests on 61 crystals, our DFT code and VASP agreed within 0.05 eV on a centre and 1 point on a share nine times in ten, but another choice of orbitals often changes a share by 10 to 60% of itself, and typically moves a centre by 0.1 eV, or by 0.3 for an early metal's d and 0.7 for a metal's p."}, "notes": ["Our DFT code projects the states on free atoms' orbitals, made orthogonal by Löwdin's method, and our own script averages over energy, so counts and shares are approximate.", "A shell's centre is the mean energy of the middle 80% of its filled states, over all its element's atoms, and its marks are the means around their 10% and 90% points. Its count includes its share of the bonds, so a formally empty shell has one too.", "What a shell has below the lowest energy that is counted, as in the 2s bands of N, O and F, is left out, so its count can be short.", "Energies are from the valence-band top, and states are counted down to −12 eV. A shell may have gaps between its marks, so its centre is a mean and needn't be a level. Weight in a distant band can pull a mark far out, and the centre too.", "The shares of the highest filled and the lowest empty state are means over any states that are degenerate with them. Those within 0.3 eV can differ, since a flatter band nearby can outweigh that state.", "The rest of the states lies in shells that aren't named, such as most elements' outer s, or in no orbital, as between the atoms. Most metals' empty p shells aren't projected on, so their neighbours' counts and shares take in part of that weight.", "The d shell of La is wide enough to take in part of the neighbours' states, so its weight in the filled states can be too high.", "The f shell of La is empty in the free atom, so its count is mixed in from other states, and its weight in the filled states depends much on the projection.", "The remaining notes are on the crystal's structure and ground state.", "In our tests on compounds of Rh, Ir, Pd, Pt or Au with oxygen or a halogen, the gap in r²SCAN was typically 30 to 50% narrower than HSE06's, which may itself be too wide."], "values": {"filled_shells": {"La 5d": {"electrons_per_atom": 1.0, "centre_eV": -4.51, "lower_mark_eV": -7.1, "upper_mark_eV": -1.7}, "La 4f": {"electrons_per_atom": 0.2, "centre_eV": -3.18, "lower_mark_eV": -6.2, "upper_mark_eV": -0.8}, "Rh 4d": {"electrons_per_atom": 7.3, "centre_eV": -1.87, "lower_mark_eV": -6.5, "upper_mark_eV": -0.2}, "B 2p": {"electrons_per_atom": 1.0, "centre_eV": -5.85, "lower_mark_eV": -7.0, "upper_mark_eV": -3.0}, "O 2p": {"electrons_per_atom": 4.9, "centre_eV": -4.28, "lower_mark_eV": -7.2, "upper_mark_eV": -1.9}}, "shares_within_0.3_eV_of_the_valence_band_top_percent": {"Rh 4d": 66, "O 2p": 30, "La 5d": 1, "B 2p": 1, "La 4f": 1, "the rest": 2}, "shares_within_0.3_eV_of_the_conduction_band_bottom_percent": {"Rh 4d": 55, "O 2p": 22, "B 2p": 7, "La 5d": 5, "La 4f": 2, "the rest": 8}, "shares_of_the_highest_filled_state_percent": {"Rh 4d": 63, "O 2p": 34, "La 4f": 1, "the rest": 1}, "shares_of_the_lowest_empty_state_percent": {"Rh 4d": 55, "O 2p": 20, "La 5d": 9, "B 2p": 7, "the rest": 9}}, "structure": {"cell": {"a": 4.892, "c": 16.406}, "sites": [["La", "3a", 0, 0, 0], ["Rh", "3b", 0, 0, 0.5], ["B", "6c", 0, 0, 0.2349], ["O", "18f", 0.0381, 0.2979, 0.2398]], "relaxed_in": "r²SCAN", "starting_structure": "a calculated one from the Alexandria database"}, "ground_state": {"method": "r²SCAN", "program": "our DFT code", "energy_above_hull_meV_per_atom": 43, "magnetic_order": "none"}, "run_times": {"this_property": ["Our DFT code, r²SCAN single point with density of states (10 atoms, 6×6×6 k-mesh, 14×14×14 k-mesh for the density of states): 14 s on 16 vCPUs (AMD EPYC)."]}}